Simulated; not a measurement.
{"formula": "CaRuRhP2", "space_group": "I-4m2", "property": "optical response and colour of a metal", "method": {"name": "r²SCAN", "program": "dft", "known_error": "In our tests on 21 metals, its reflectance near 633 nm missed the measured one by 4 percentage points in the median, but by 19 to 28 in copper, TiN and AuAl₂, and in an earlier test by 38 in VN."}, "notes": ["The spectrum is that of independent particles, without local fields or spin–orbit coupling. The free electrons' damping isn't calculated, but taken as 0.1 eV. The transitions between bands are smeared by 0.1 eV, and their lifetimes, which would smooth peaks and dips, are left out.", "A reflectance is a flat surface's at normal incidence, and the colour is that of its mirror reflection in daylight. They and ε are means over polarisations. The film is free-standing and has that mean ε, and the sunlight is AM1.5G. The sphere is far smaller than the wavelength, and a value for a range is a mean over photon energy. The dip is the lowest clear local minimum from 390 to 750 nm, and its place is only rough.", "The lowest plasmon is taken as the first energy at which ε₁ rises through zero with an ε₂ under 2, or under 5 if that zero is sharp. The strongest peak of energy loss can lie far higher. Over 8 eV ε₁ often grazes zero, so the plasmon can be many eV wide, and another zero could have counted. Its energy hasn't been tested against measurement."], "values": {"unscreened_plasma_energy_of_free_electrons_eV": 3.85, "least_unscreened_plasma_energy_over_polarisations_eV": 3.59, "polarisation_of_plasmon_and_onset": "along c", "lowest_plasmon_eV": 18.12, "interband_onset_eV": null, "reflectance_percent": {"450 nm": 42, "550 nm": 51, "633 nm": 49, "650 nm": 50}, "permittivity_at_633_nm": {"ε1": 3.4, "ε2": 17}, "dip_in_reflectance": {"wavelength_nm": 610, "reflectance_percent": 48}, "interband_ε2": {"0.5 eV": 28, "0.75 eV": 29, "1 eV": 23, "1.25 eV": 17, "1.5 eV": 17, "2 eV": 16, "3 eV": 11, "5 eV": 8.2}, "colour_CIELAB": {"L*": 76, "a*": -6, "b*": 6, "C*": 9}, "sunlight_absorbed_by_an_opaque_piece_percent": 48, "daylight_through_a_10_nm_film_percent": 26, "width_of_hyperbolic_range_eV": 0.0, "absorption_of_a_small_sphere_in_water_um2_per_um3": {"400 to 700 nm": 18, "700 to 1350 nm": 5.5}, "mean_interband_ε2_from_800_to_2500_nm": 22}, "structure": {"cell": {"a": 4.003, "c": 9.844}, "sites": [["Ca", "2a", 0, 0, 0], ["Ru", "2c", 0, 0.5, 0.25], ["Rh", "2d", 0, 0.5, 0.75], ["P", "4e", 0, 0, 0.3755]], "relaxed_in": "r²SCAN", "starting_structure": "a calculated one from the Open Quantum Materials Database"}, "ground_state": {"method": "r²SCAN", "program": "dft", "energy_above_hull_meV_per_atom": 19, "magnetic_order": "none"}, "notes_on_the_results": {"notes": ["The free electrons' plasma energy is 3.85 eV (3.6 across c and 4.3 along c). The plasmon is given for light polarised along c, where the crystal conducts best. That polarisation's ε₁ first rises through zero at 2.74 eV, but with an ε₂ of 5.0 that is too damped to count as a plasmon. With such a loss a zero counts only if its width is under a fifth of its energy, and this one's width is 0.62 eV. The lowest zero that is sharp, or has little loss, is the plasmon at 18.12 eV.", "Up to 8 eV, the mean ε₂ of the transitions between bands has local peaks of 28 at 0.7 eV and 11 at 4.4 eV. For light polarised along c, the ε₂ of the transitions between bands is already over 1 at 0.3 eV, the lowest energy that is looked at, so no onset is given. A clear window, in which it stays under 1 just above the plasmon, is looked for only where the plasmon lies under 5 eV.", "At 633 nm, by axis, ε is 6.2 + 18i across c and −2.3 + 15i along c. Depending on the polarisation, it reflects 48% across c and 52% along c, a contrast of 4 points.", "Between 0.5 and 5 eV, a small sphere of it in water absorbs with its most prominent peak at 2.65 eV, where its cross-section for each volume is 27 μm² per μm³ and ε is −1.7 + 5.2i for the polarisation that absorbs most. By 5 eV that cross-section has risen further, to 53. The sphere's plasmon needs ε₁ near −3.5 and a small ε₂.", "From 0.78 eV to 2.51 eV, ε₁ is negative for one polarisation and positive for another, and that is the widest of several such stretches. But to count as hyperbolic it has to be larger in size than ε₂ in both, and no such range is 0.05 eV wide. Within that stretch it comes nearest at 1.24 eV, where ε is 12 + 15i across c and −15 + 24i along c."]}, "run_times": {"this_property": ["r²SCAN single point with independent-particle optics (5 atoms, 864 k-points, 67 bands, k·p interpolation between the k-points): 52 s on 4 vCPUs (AMD EPYC)."]}}